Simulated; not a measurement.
{"formula": "PdN2F3", "space_group": "C2/m", "property": "electronic permittivity and Born charges", "method": {"name": "HSE06 perturbation theory, with the ions held, on the structure from r²SCAN+rVV10, in its magnetic order and averaged over that order's domains", "program": "dft", "known_error": "In our tests of HSE06 on 15 magnetic insulators, beside four in which it gave no value or didn't finish, the electronic permittivity was typically 6% from the measured one, and no crystal's mean error was much over 10%, except in two compounds of Eu, whose values were 20 and 51% too high, but no tested crystal was made of layers or chains or had a moment on a 4d or 5d metal."}, "notes": ["The indices and the reflectance, at normal incidence, hold well below the gap and above the vibrations, and the polarisability is by Clausius and Mossotti's relation. A single permittivity is a mean over directions, and the single index and the reflectance follow from the mean electronic permittivity. The principal indices are listed lowest first, and the birefringence is their spread.", "Tensors have x along a and y in the plane of a and b, and a Born tensor is that of the atom at its site's listed position, with a row for each direction of the field. An element's sites are numbered in the structure's order.", "The structure's stability wasn't tested in HSE06.", "The remaining notes are on the crystal's structure and ground state.", "Without a U, the gap in r²SCAN+rVV10 of a compound with moments on an open d shell can be several times too narrow.", "r²SCAN+rVV10 can choose the wrong magnetic order, or give one to a crystal that really has none."], "caution": "Some of these results are doubtful; see the notes after them.", "values": {"electronic_permittivity": 3.3, "refractive_index": 1.82, "principal_refractive_indices": [1.564, 1.674, 2.156], "birefringence": 0.592, "reflectance_below_the_gap": 0.084, "electronic_polarisability_Å3_per_formula_unit": 8.96, "electronic_permittivity_tensor": [[2.52, 0, 0.15], [0, 4.65, 0], [0.15, 0, 2.73]], "born_charges_e": [{"site": "Pd", "mean": 2.94, "tensor": [[1.89, 0, 0.19], [0, 3.72, 0], [0.26, 0, 3.21]]}, {"site": "N1", "mean": -0.01, "tensor": [[-0.37, 0, -0.21], [0, 0.1, 0], [-0.06, 0, 0.25]]}, {"site": "N2", "mean": 0.15, "tensor": [[0.26, 0, 0.02], [0, 0.13, 0], [-0.11, 0, 0.08]]}, {"site": "F1", "mean": -1.01, "tensor": [[-0.92, 0, -0.09], [0, -0.41, 0], [-0.33, 0, -1.69]]}, {"site": "F2", "mean": -0.74, "tensor": [[-0.41, 0, 0.11], [0, -0.38, 0], [0.31, 0, -1.44]]}, {"site": "F3", "mean": -1.33, "tensor": [[-0.45, 0, -0.02], [0, -3.15, 0], [-0.08, 0, -0.4]]}]}, "structure": {"cell": {"a": 11.88, "b": 4.107, "c": 7.841, "beta": 115.25}, "sites": [["Pd", "4i", 0.114, 0, 0.1948], ["N", "4i", 0.306, 0, 0.2814], ["N", "4i", 0.4047, 0, 0.3118], ["F", "4i", 0.08, 0, 0.9237], ["F", "4i", 0.1328, 0, 0.4442], ["F", "4i", 0.3858, 0, 0.8142]], "relaxed_in": "r²SCAN+rVV10", "starting_structure": "a calculated one from the Alexandria database"}, "ground_state": {"method": "r²SCAN+rVV10", "program": "dft", "energy_above_hull_meV_per_atom": 111, "magnetic_order": "antiferromagnetic"}, "notes_on_the_results": {"notes": ["Where the gap without exact exchange is narrow or closed, as it is here, HSE06's electronic permittivity can be far off.", "The remaining notes are on the crystal's structure and ground state.", "The crystal's relaxation began in space group P-1 with 12 atoms in the primitive cell, and ended within 0.03 Å of the higher symmetry of space group C2/m."]}, "run_times": {"this_property": ["HSE06 single point (24 atoms, 36 k-points, spin-polarised): 70 s on 16 vCPUs (Intel Xeon).", "HSE06 DFPT permittivity and Born charges with their ground state (24 atoms, 36 k-points, further k-points of its own for the field's response, spin-polarised): 20 min on 32 vCPUs (Intel Xeon).", "Together these used 11 vCPU-hours."]}}